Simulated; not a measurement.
{"formula": "BaSn2O3", "space_group": "Pca2_1", "property": "one free layer's structure and bands, and the energy to peel it off the crystal", "method": {"name": "r²SCAN+rVV10, with HSE06 for the gap that is marked so", "program": "dft", "known_error": "In our tests its exfoliation energies lay within the wide scatter of measurements for three crystals and 35% under the one measurement for a fourth, the gaps of 11 monolayers were on average a fifth narrower than tunnelling spectra give on a substrate (which itself narrows them), and the ionisation energies of three dichalcogenides were within 0.15 eV of the usual values on a substrate, so that with the narrow gaps their affinities came out 0.4 to 0.6 eV too large, while wide-gap BN's ionisation energy was 1.5 eV too small. Those tests were all without HSE06."}, "notes": ["The layer's other figures leave out spin–orbit coupling.", "The layer was relaxed with about 14 Å of vacuum between its images, keeping its symmetry, and wasn't tested for distortions or unstable vibrations. Its cell is converged to about 0.3% by its stress, with any steps made between relaxations in fixed cells.", "The space group and the ground state are the bulk crystal's, as are the sizes of the errors in the later notes, though their warnings about the method hold for the layer too.", "The remaining notes are on the crystal's structure and ground state.", "The gap in r²SCAN+rVV10 is typically 20 to 30% too narrow, by our tests."], "caution": "Some of these results are doubtful; see the notes after them.", "structure": {"free_layer": {"layer_group_in_its_standard_setting": "pb2_1a", "cell": {"a": 5.9, "b": 9.316, "gamma": 90.0}, "columns": ["element", "x", "y", "height_Å"], "atoms": [["Ba", 0.0307, 0.0873, -0.921], ["Ba", 0.5307, 0.4127, -0.921], ["Ba", 0.0307, 0.5873, 0.921], ["Ba", 0.5307, 0.9127, 0.921], ["Sn", 0.498, 0.1294, -3.457], ["Sn", 0.998, 0.3706, -3.457], ["Sn", 0.0637, 0.7081, -2.328], ["Sn", 0.5637, 0.7919, -2.328], ["Sn", 0.0637, 0.2081, 2.328], ["Sn", 0.5637, 0.2919, 2.328], ["Sn", 0.498, 0.6294, 3.457], ["Sn", 0.998, 0.8706, 3.457], ["O", 0.2641, 0.264, -2.517], ["O", 0.7641, 0.236, -2.517], ["O", 0.4688, 0.9951, -1.751], ["O", 0.9688, 0.5049, -1.751], ["O", 0.3369, 0.7032, -0.905], ["O", 0.8369, 0.7968, -0.905], ["O", 0.3369, 0.2032, 0.905], ["O", 0.8369, 0.2968, 0.905], ["O", 0.4688, 0.4951, 1.751], ["O", 0.9688, 0.0049, 1.751], ["O", 0.2641, 0.764, 2.517], ["O", 0.7641, 0.736, 2.517]], "relaxed_in": "r²SCAN+rVV10"}, "bulk_crystal": {"cell": {"a": 9.573, "b": 8.54, "c": 5.75}, "sites": [["Ba", "4a", 0.0877, 0.1198, 0], ["Sn", "4a", 0.1219, 0.408, 0.5227], ["Sn", "4a", 0.1912, 0.7352, 0.9356], ["O", "4a", -0.005, 0.8115, 1.0307], ["O", "4a", 0.2033, 0.8937, 0.6569], ["O", "4a", 0.2586, 0.309, 0.7599]], "relaxed_in": "r²SCAN+rVV10", "starting_structure": "a calculated one from the Open Quantum Materials Database"}}, "values": {"exfoliation_energy_meV_per_Å2": 23.7, "exfoliation_energy_meV_per_atom": 54, "exfoliation_energy_without_relaxing_the_layer_meV_per_Å2": 31.3, "layer_band_gap_eV": 2.4, "layer_gap_is_direct": true, "layer_valence_top_at": "Γ", "layer_conduction_bottom_at": "Γ", "layer_band_gap_hse06_eV": 2.84, "layer_band_gap_with_spin_orbit_eV": 2.38, "layer_ionisation_energy_eV": 5.37, "layer_electron_affinity_eV": 2.97, "layer_magnetic_order": "none", "layer_thickness_between_outermost_nuclei_Å": 6.91, "layer_strain_when_freed_percent": {"least": -2.7, "greatest": 2.6}, "layer_spacing_in_the_crystal_Å": 8.54, "shortest_contact_between_layers_Å": 3.35}, "ground_state": {"method": "r²SCAN+rVV10", "program": "dft", "energy_above_hull_meV_per_atom": 140, "magnetic_order": "none"}, "notes_on_the_results": {"notes": ["Where the edges lie is less sure than the gap, since other valleys may come close.", "In HSE06, by the DFT code, at the same positions and without spin–orbit coupling, the layer's gap is 2.84 eV, direct or nearly so. The crystal's gap in HSE06 is 1.88 eV.", "In the DFT code's r²SCAN+rVV10, the layer's gap is 2.38 eV with spin–orbit coupling and 2.39 eV without.", "The shortest contact between the crystal's layers is Sn–Sn, which may be partly a chemical bond, unlike those in the van der Waals crystals of our tests.", "The remaining notes are on the crystal's structure and ground state.", "The crystal's relaxation moved far from the starting structure.", "Another structure of this formula, one from OQMD in space group C2/c, lies 28 meV per atom below the crystal."]}, "run_times": {"this_property": ["r²SCAN+rVV10 single point, 5 runs (24 atoms): from 18 s (8 k-points, cell with vacuum) to 41 s (48 k-points) on 4 vCPUs, summing to 2.4 min.", "r²SCAN+rVV10 single point, 6 runs (24 atoms, 48 k-points): 9 to 19 s each on 16 vCPUs, summing to 73 s.", "r²SCAN+rVV10 relaxation in a fixed cell, 5 runs (24 atoms, 12 k-points, cell with vacuum): from 12 s (6 steps) to 25 s (5 steps) on 16 vCPUs, summing to 83 s.", "r²SCAN+rVV10 single point with band energies, 4 runs (24 atoms, cell with vacuum): from 16 s (8 k-points, bands at 10 k-points) to 76 s (12 k-points, bands at 34 k-points) on 16 vCPUs, summing to 2.3 min.", "HSE06 single point with band energies (24 atoms, 6 k-points, bands at 1 k-point, cell with vacuum): 35 s on 32 vCPUs (Intel Xeon).", "HSE06 single point with band energies (24 atoms, 24 k-points, bands at 3 k-points): 32 s on 16 vCPUs (AMD EPYC).", "r²SCAN+rVV10+SOC single point with band energies (24 atoms, 8 k-points, bands at 13 k-points, cell with vacuum): 40 s on 16 vCPUs (AMD EPYC).", "Together these used 2.1 vCPU-hours."]}}